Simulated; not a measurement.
{"material": "amorphous SiO₂/largely crystalline HfO₂ with an oxide layer of 50% Li and 50% Sc", "family": "dipole layers between amorphous silica and largely crystalline hafnia", "design": {"dopant": "Sc", "codopant": "Li", "share": 50}, "added_cations_1e14_per_cm2": {"Li": 3.63, "Sc": 3.63}, "method": "Learned potentials made this structure. NEP89 quenched the two films, and PET-MAD relaxed them, and then, with every mass set to 25 u, melted the middle of the stack at 5000 K, held it at 3200 K for 4.5 ps, cooled it to 1400 K in 9 ps and then to 100 K, and relaxed it. r²SCAN at 500 eV (PAW, Γ point, dipole correction) then relaxed it for up to 12 steps, towards 0.12 eV/Å. Atoms tagged 0 stayed where the potentials put them, and those tagged 2 moved as one body. The undoped stacks' and crystalline oxides' values were calculated beforehand in the DFT code, with the same PAW files. A threshold shift is the vacuum step of a blank, which is the same stack with a layer of HfO₂, less this stack's.", "check_against_measurements": "This method missed its check: for six elements, differences between mean shifts were 0.32 V off, where 0.25 was allowed and predicting no change gives 0.44. That supports a large change's direction, and not its size. The other quantities are unchecked. No measured shift was compared for Li. Measured with Sc alone, in other stacks: −0.05 V for a whole film of its oxide, with fixed charge taken out (Adachi et al., ECS Transactions 11(4), 157, 2007).", "limits": "There is no silicon channel, gate metal or fixed charge, and the layer was put at the interface by hand. The potentials have no explicit long-range electrostatics. PET-MAD's energies favour large dipoles more than r²SCAN's do, so it probably exaggerates differences between layers. The slab's free faces can set its gap. The melt's height is fixed by an assumed volume for each oxide, which the added thickness mostly repeats.", "note": "This is one small glass. Its step scatters from glass to glass by 0.6 to 1.2 V, depending on the layer, so only the mean of many is a prediction. A state's shares are as the DFT code divides it among the atoms, and another division would give other shares.", "zero_of_the_shifts": "The blank only adds HfO₂ to HfO₂, which should shift nothing, yet its vacuum step lies 0.26 ± 0.05 V from that of the stack with no layer, for an unknown cause. So the zero of these shifts is unsure by about that much, and those from the blank were mostly more negative than the measured ones.", "threshold_shift_of_all_cells_V": {"mean": -0.654, "standard_error": 0.082, "cells": 128, "mean_from_the_stack_with_no_layer": -0.389}, "r2SCAN": {"vacuum_step_hafnia_less_silica_eV": -0.837, "slab_gap_eV": 4.278, "highest_filled_state_shares": {"Si": 0.0, "O": 0.9, "Hf": 0.08, "Li": 0.0, "Sc": 0.01}, "lowest_empty_state_shares": {"Si": 0.0, "O": 0.39, "Hf": 0.57, "Li": 0.01, "Sc": 0.02}, "threshold_shift_V": -0.404, "largest_force_left_eV_per_angstrom": 0.103, "dopants": {"Li": {"effective_coordination_number": 3.59, "oxygen_bond_angstrom": 1.966, "share_of_its_oxygens_on_Si": 0.43, "share_of_its_oxygens_on_Hf": 0.64}, "Sc": {"effective_coordination_number": 4.64, "oxygen_bond_angstrom": 2.053, "share_of_its_oxygens_on_Si": 0.59, "share_of_its_oxygens_on_Hf": 0.59}}, "Si_O_Si_bridges": 41, "oxygens_on_one_Si": 14, "O_O_bonds": 0}, "structure_from_the_learned_potentials": {"cell_angstrom": [10.5, 10.5, 28.0], "elements": "Si Si O O O O Si Si O Si Si Si O O Si O O O O O Si Si Si O Si Si O O Si Si O Si O O O O O Si Si O O O O O O O O O O O Si O Si O O O Si O O O Si O O O O O O O O Si Si O O O O O Hf Hf Hf O O O Hf O O O O O Hf O Hf O Hf O O O O Hf O O Hf O Hf Hf Hf O O Hf Hf O Hf O O O O O Hf O O O O O Hf Hf Hf O Hf O Hf O O O O O O Hf O O O O O Hf O Hf O O O Li O Sc O Sc Sc Li Li O Sc O O Li", "tags": "1110111010001000001010101001111100010000111001100100101001011110011001011121111112121222212121211222122211121122221211122121211222111122222211211111111111111111", "positions_angstrom": [[1.804, 2.001, 12.229], [8.148, 1.069, 9.312], [1.778, 5.58, 9.583], [2.651, 1.291, 7.321], [1.698, 2.438, 13.862], [10.402, 9.069, 11.555], [4.074, 7.874, 12.265], [8.625, 1.405, 6.212], [6.634, 4.612, 11.444], [2.862, 2.906, 7.252], [1.826, 6.92, 8.605], [10.411, 3.842, 6.162], [5.791, 8.203, 16.565], [6.499, 3.457, 7.485], [7.624, 4.631, 7.529], [4.256, 3.054, 6.33], [7.015, 5.874, 6.705], [8.949, 10.359, 5.789], [5.016, 6.762, 11.562], [7.37, 8.236, 5.664], [0.173, 0.036, 10.984], [3.783, 0.12, 7.359], [2.495, 4.184, 10.065], [3.461, 9.398, 6.328], [6.113, 5.847, 12.348], [7.291, 8.768, 8.87], [8.755, 1.414, 7.855], [7.779, 9.449, 13.24], [8.683, 10.28, 14.386], [7.845, 4.079, 10.473], [4.782, 8.32, 13.657], [2.611, 5.407, 12.52], [2.096, 7.242, 5.459], [6.136, 8.044, 7.98], [7.091, 1.838, 5.726], [1.076, 4.965, 12.378], [9.135, 4.276, 7.075], [0.604, 6.722, 5.946], [6.324, 7.329, 6.516], [3.176, 3.6, 8.71], [8.21, 1.327, 14.623], [0.416, 1.146, 12.138], [7.716, 2.475, 10.099], [7.843, 4.937, 9.093], [9.776, 2.42, 5.58], [7.593, 8.03, 10.24], [1.759, 8.216, 9.528], [1.421, 3.504, 6.745], [3.222, 7.095, 7.781], [9.833, 6.787, 12.839], [3.409, 7.758, 6.303], [8.639, 8.682, 7.911], [9.976, 5.172, 12.592], [4.869, 7.239, 5.794], [3.592, 9.034, 11.258], [10.0, 7.893, 5.681], [8.78, 8.806, 6.262], [3.204, 1.205, 12.312], [7.026, 10.352, 9.118], [9.734, 4.571, 14.076], [4.484, 4.515, 14.749], [9.18, 4.488, 11.354], [1.731, 2.971, 10.87], [5.224, 0.85, 7.134], [3.758, 9.966, 8.82], [6.47, 0.824, 17.238], [3.442, 4.741, 11.298], [0.204, 5.249, 5.325], [0.657, 6.54, 7.563], [2.717, 9.472, 9.948], [5.748, 2.313, 6.613], [9.36, 0.451, 10.16], [6.01, 6.112, 18.597], [3.902, 2.479, 17.786], [7.768, 2.558, 22.669], [9.593, 5.347, 16.639], [7.587, 5.683, 17.199], [4.808, 4.235, 18.195], [4.637, 7.718, 18.319], [4.137, 5.04, 16.233], [1.388, 4.175, 16.927], [2.518, 6.062, 22.663], [10.071, 7.999, 18.587], [10.21, 2.561, 22.612], [5.484, 0.458, 14.748], [7.77, 6.056, 22.664], [2.512, 9.562, 22.667], [10.164, 7.813, 20.655], [8.915, 7.81, 22.242], [1.303, 6.088, 15.134], [6.328, 9.558, 21.142], [7.928, 9.444, 15.619], [8.916, 0.807, 22.244], [0.701, 6.151, 18.841], [7.441, 4.304, 20.852], [10.187, 9.835, 14.325], [8.992, 9.89, 18.473], [3.662, 0.809, 22.242], [4.914, 0.808, 20.657], [7.443, 0.805, 20.856], [10.323, 0.993, 18.462], [4.915, 7.807, 20.655], [3.662, 7.811, 22.239], [3.664, 4.31, 22.244], [7.321, 9.383, 17.541], [3.643, 9.882, 18.178], [4.87, 2.933, 14.709], [1.078, 6.063, 21.136], [6.678, 8.135, 14.53], [3.506, 5.918, 18.54], [6.328, 6.057, 21.141], [7.442, 7.809, 20.854], [4.914, 4.308, 20.659], [10.166, 0.809, 20.656], [8.411, 4.785, 18.699], [10.211, 6.062, 22.609], [1.989, 6.144, 17.102], [6.032, 2.662, 19.122], [0.79, 0.636, 16.801], [2.192, 7.813, 20.848], [2.193, 0.812, 20.851], [6.499, 3.896, 16.797], [6.327, 2.555, 21.142], [6.521, 1.895, 15.534], [1.076, 9.562, 21.137], [9.22, 2.45, 17.758], [4.88, 0.973, 18.567], [10.206, 9.562, 22.612], [1.079, 2.561, 21.139], [2.517, 2.562, 22.668], [2.676, 7.037, 12.615], [7.76, 6.683, 15.337], [8.251, 7.561, 17.892], [5.997, 9.411, 19.034], [4.953, 9.558, 22.61], [8.915, 4.306, 22.24], [4.959, 2.558, 22.616], [4.961, 6.062, 22.615], [7.764, 9.558, 22.675], [2.193, 4.311, 20.852], [3.205, 7.794, 16.819], [10.262, 4.159, 18.356], [10.165, 4.307, 20.654], [2.014, 9.576, 17.015], [1.589, 0.103, 10.17], [3.082, 4.683, 13.901], [0.967, 9.522, 18.975], [4.081, 8.848, 15.359], [0.917, 2.574, 19.104], [8.612, 8.185, 11.848], [0.605, 7.928, 16.851], [3.699, 1.157, 14.209], [1.07, 4.085, 14.948], [7.598, 3.069, 18.282], [0.863, 8.119, 12.829], [2.728, 10.207, 15.231], [9.838, 6.561, 15.13], [7.189, 6.955, 12.825], [5.535, 5.329, 13.803], [0.884, 0.631, 14.841]]}, "structure_after_r2SCAN": {"cell_angstrom": [10.5, 10.5, 28.0], "elements": "Si Si O O O O Si Si O Si Si Si O O Si O O O O O Si Si Si O Si Si O O Si Si O Si O O O O O Si Si O O O O O O O O O O O Si O Si O O O Si O O O Si O O O O O O O O Si Si O O O O O Hf Hf Hf O O O Hf O O O O O Hf O Hf O Hf O O O O Hf O O Hf O Hf Hf Hf O O Hf Hf O Hf O O O O O Hf O O O O O Hf Hf Hf O Hf O Hf O O O O O O Hf O O O O O Hf O Hf O O O Li O Sc O Sc Sc Li Li O Sc O O Li", "tags": "1110111010001000001010101001111100010000111001100100101001011110011001011121111112121222212121211222122211121122221211122121211222111122222211211111111111111111", "positions_angstrom": [[1.76, 2.029, 12.152], [8.121, 1.082, 9.309], [1.768, 5.591, 9.575], [2.651, 1.291, 7.321], [1.662, 2.463, 13.771], [10.399, 9.054, 11.484], [3.977, 7.884, 12.195], [8.625, 1.405, 6.212], [6.541, 4.63, 11.383], [2.862, 2.906, 7.252], [1.826, 6.92, 8.605], [10.411, 3.842, 6.162], [5.661, 8.257, 16.415], [6.499, 3.457, 7.485], [7.624, 4.631, 7.529], [4.256, 3.054, 6.33], [7.015, 5.874, 6.705], [8.949, 10.359, 5.789], [4.92, 6.792, 11.46], [7.37, 8.236, 5.664], [0.151, 0.028, 10.936], [3.783, 0.12, 7.359], [2.458, 4.185, 10.043], [3.461, 9.398, 6.328], [6.024, 5.889, 12.259], [7.291, 8.768, 8.87], [8.755, 1.414, 7.855], [7.717, 9.478, 13.123], [8.622, 10.28, 14.278], [7.785, 4.084, 10.464], [4.68, 8.336, 13.577], [2.519, 5.422, 12.483], [2.096, 7.242, 5.459], [6.136, 8.044, 7.98], [7.091, 1.838, 5.726], [0.988, 4.965, 12.36], [9.135, 4.276, 7.075], [0.604, 6.722, 5.946], [6.324, 7.329, 6.516], [3.176, 3.6, 8.71], [8.191, 1.341, 14.487], [0.416, 1.104, 12.118], [7.662, 2.481, 10.086], [7.843, 4.937, 9.093], [9.776, 2.42, 5.58], [7.576, 7.993, 10.212], [1.731, 8.238, 9.482], [1.421, 3.504, 6.745], [3.222, 7.095, 7.781], [9.77, 6.805, 12.827], [3.409, 7.758, 6.303], [8.639, 8.682, 7.911], [9.891, 5.194, 12.586], [4.869, 7.239, 5.794], [3.497, 9.085, 11.245], [10.0, 7.893, 5.681], [8.78, 8.806, 6.262], [3.183, 1.28, 12.178], [7.026, 10.352, 9.118], [9.648, 4.585, 14.059], [4.418, 4.541, 14.665], [9.097, 4.494, 11.364], [1.62, 2.996, 10.801], [5.224, 0.85, 7.134], [3.758, 9.966, 8.82], [6.338, 0.901, 17.088], [3.376, 4.716, 11.298], [0.204, 5.249, 5.325], [0.657, 6.54, 7.563], [2.668, 9.501, 9.91], [5.748, 2.313, 6.613], [9.326, 0.477, 10.164], [5.859, 6.188, 18.44], [3.75, 2.556, 17.611], [7.577, 2.641, 22.502], [9.482, 5.502, 16.58], [7.44, 5.758, 17.055], [4.663, 4.291, 18.057], [4.487, 7.779, 18.176], [4.051, 5.09, 16.134], [1.254, 4.248, 16.82], [2.327, 6.146, 22.496], [9.911, 8.075, 18.428], [10.018, 2.644, 22.445], [5.45, 0.504, 14.592], [7.579, 6.14, 22.497], [2.32, 9.645, 22.5], [9.972, 7.897, 20.488], [8.723, 7.893, 22.075], [1.214, 6.14, 15.022], [6.136, 9.641, 20.975], [7.828, 9.5, 15.511], [8.724, 0.89, 22.077], [0.548, 6.236, 18.722], [7.25, 4.388, 20.686], [10.112, 9.748, 14.226], [8.842, 9.971, 18.316], [3.47, 0.892, 22.075], [4.723, 0.891, 20.49], [7.252, 0.889, 20.689], [10.176, 1.07, 18.269], [4.723, 7.89, 20.488], [3.471, 7.894, 22.072], [3.473, 4.393, 22.077], [7.17, 9.454, 17.417], [3.474, 9.999, 17.969], [4.805, 2.965, 14.594], [0.887, 6.146, 20.969], [6.574, 8.194, 14.414], [3.357, 5.989, 18.419], [6.137, 6.14, 20.974], [7.251, 7.892, 20.687], [4.723, 4.391, 20.492], [9.974, 0.892, 20.489], [8.217, 4.807, 18.542], [10.02, 6.145, 22.442], [1.842, 6.202, 17.001], [5.873, 2.746, 18.953], [0.637, 0.702, 16.603], [2.001, 7.896, 20.681], [2.002, 0.895, 20.684], [6.391, 3.961, 16.619], [6.136, 2.638, 20.975], [6.484, 1.939, 15.382], [0.884, 9.646, 20.97], [9.071, 2.519, 17.556], [4.726, 1.054, 18.393], [10.015, 9.646, 22.445], [0.887, 2.644, 20.972], [2.326, 2.645, 22.501], [2.587, 7.048, 12.543], [7.676, 6.765, 15.214], [8.079, 7.637, 17.796], [5.811, 9.493, 18.876], [4.762, 9.641, 22.443], [8.724, 4.39, 22.073], [4.768, 2.641, 22.449], [4.769, 6.145, 22.448], [7.572, 9.641, 22.508], [2.002, 4.394, 20.686], [3.049, 7.855, 16.695], [10.085, 4.234, 18.223], [9.973, 4.39, 20.487], [1.852, 9.636, 16.829], [1.534, 0.134, 10.074], [2.995, 4.706, 13.858], [0.816, 9.591, 18.792], [3.965, 8.88, 15.257], [0.744, 2.641, 18.938], [8.597, 8.19, 11.805], [0.428, 7.98, 16.677], [3.653, 1.189, 14.08], [1.002, 4.13, 14.844], [7.436, 3.13, 18.086], [0.782, 8.264, 12.931], [2.627, 10.247, 15.058], [9.768, 6.698, 15.084], [7.101, 6.992, 12.723], [5.44, 5.385, 13.717], [0.787, 0.667, 14.638]]}, "run_times": ["melt and quench of 2 cells with the learned potential PET-MAD, 64 runs (160 atoms): 2,253 to 5,041 s each on 4 vCPUs (AMD EPYC, Intel Xeon).", "r²SCAN relaxation, 128 runs (160 atoms): 98 to 742 s each on 16 vCPUs (AMD EPYC, Intel Xeon).", "HSE06 single point, 4 runs (160 atoms): 437 to 565 s each on 16 vCPUs (AMD EPYC)."]}